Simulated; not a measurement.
{"formula": "RbSn2(PO4)3", "space_group": "R-3", "property": "infrared spectrum", "method": {"name": "r²SCAN, from the harmonic vibrations at Γ and the Born charges", "program": "dft", "known_error": "In our tests of r²SCAN on 200 measured infrared and Raman lines of 41 crystals, half of the frequencies were within 1.6% and nine in ten within 7%, soft ones worst, but no intensity was compared with a measurement."}, "notes": ["By symmetry, the optical modes are 17Ag + 17Eg, seen in Raman spectra alone; and 18Au + 18Eu, seen in infrared spectra alone.", "Only a few kinds of bond are examined in naming a mode's motion, so it may also stretch others.", "The lines are at their harmonic, transverse frequencies. Stability away from Γ wasn't calculated. Intensities are areas, averaged over directions and for a mole of the formula as it's written. A relative one has the largest as 100, and is null where symmetry forbids the line. Brackets give the direction of the field that is absorbed. Only the main shares of the kinetic energy are given.", "The values leave out spin–orbit coupling.", "The remaining notes are on the crystal's structure and ground state.", "The gap in r²SCAN is typically 20 to 30% too narrow, by our tests."], "values": {"infrared_active_lines": 36, "strongest_line_cm-1": 1051, "its_intensity_km_per_mol": 5854, "total_intensity_km_per_mol": 14024, "highest_polar_longitudinal_frequency_cm-1": 1223, "lines": [{"frequency_cm-1": 55, "symmetry": "Eu (⊥ c)", "relative_intensity": 0, "raman_active": false, "kinetic_energy": "Rb 93%"}, {"frequency_cm-1": 72, "symmetry": "Eu (⊥ c)", "relative_intensity": 0, "raman_active": false, "kinetic_energy": "Rb 84%"}, {"frequency_cm-1": 96, "symmetry": "Au (∥ c)", "relative_intensity": 0, "raman_active": false, "kinetic_energy": "O 47%, Rb 38%"}, {"frequency_cm-1": 101, "symmetry": "Eg", "relative_intensity": null, "raman_active": true, "kinetic_energy": "O 73%, Sn 23%", "motion": "turns PO₄ groups"}, {"frequency_cm-1": 115, "symmetry": "Ag", "relative_intensity": null, "raman_active": true, "kinetic_energy": "O 51%, Sn 48%"}, {"frequency_cm-1": 123, "symmetry": "Eu (⊥ c)", "relative_intensity": 0, "raman_active": false, "kinetic_energy": "O 71%, Sn 18%"}, {"frequency_cm-1": 124, "symmetry": "Au (∥ c)", "relative_intensity": 0, "raman_active": false, "kinetic_energy": "Rb 67%, O 22%"}, {"frequency_cm-1": 132, "symmetry": "Eg", "relative_intensity": null, "raman_active": true, "kinetic_energy": "O 43%, Sn 40%, P 17%"}, {"frequency_cm-1": 141, "symmetry": "Eg", "relative_intensity": null, "raman_active": true, "kinetic_energy": "O 61%, Sn 33%"}, {"frequency_cm-1": 152, "symmetry": "Ag", "relative_intensity": null, "raman_active": true, "kinetic_energy": "O 65%, Sn 25%"}, {"frequency_cm-1": 159, "symmetry": "Au (∥ c)", "relative_intensity": 0, "raman_active": false, "kinetic_energy": "O 46%, Rb 35%"}, {"frequency_cm-1": 164, "symmetry": "Ag", "relative_intensity": null, "raman_active": true, "kinetic_energy": "Sn 47%, O 39%"}, {"frequency_cm-1": 165, "symmetry": "Eg", "relative_intensity": null, "raman_active": true, "kinetic_energy": "O 64%, Sn 21%, P 15%"}, {"frequency_cm-1": 167, "symmetry": "Eu (⊥ c)", "relative_intensity": 0, "raman_active": false, "kinetic_energy": "O 51%, Sn 36%"}, {"frequency_cm-1": 177, "symmetry": "Au (∥ c)", "relative_intensity": 2, "raman_active": false, "kinetic_energy": "O 44%, Rb 39%"}, {"frequency_cm-1": 189, "symmetry": "Eu (⊥ c)", "relative_intensity": 5, "raman_active": false, "kinetic_energy": "O 80%", "motion": "turns PO₄ groups"}, {"frequency_cm-1": 190, "symmetry": "Eg", "relative_intensity": null, "raman_active": true, "kinetic_energy": "O 74%"}, {"frequency_cm-1": 195, "symmetry": "Ag", "relative_intensity": null, "raman_active": true, "kinetic_energy": "O 80%, P 15%"}, {"frequency_cm-1": 210, "symmetry": "Au (∥ c)", "relative_intensity": 0, "raman_active": false, "kinetic_energy": "O 84%", "motion": "turns PO₄ groups"}, {"frequency_cm-1": 211, "symmetry": "Eu (⊥ c)", "relative_intensity": 6, "raman_active": false, "kinetic_energy": "O 63%, Sn 25%"}, {"frequency_cm-1": 217, "symmetry": "Ag", "relative_intensity": null, "raman_active": true, "kinetic_energy": "O 81%, P 18%"}, {"frequency_cm-1": 229, "symmetry": "Au (∥ c)", "relative_intensity": 5, "raman_active": false, "kinetic_energy": "O 70%, Sn 27%"}, {"frequency_cm-1": 241, "symmetry": "Ag", "relative_intensity": null, "raman_active": true, "kinetic_energy": "O 60%, Sn 35%"}, {"frequency_cm-1": 251, "symmetry": "Eu (⊥ c)", "relative_intensity": 1, "raman_active": false, "kinetic_energy": "O 76%, Sn 18%"}, {"frequency_cm-1": 263, "symmetry": "Au (∥ c)", "relative_intensity": 0, "raman_active": false, "kinetic_energy": "Sn 53%, O 41%"}, {"frequency_cm-1": 269, "symmetry": "Eg", "relative_intensity": null, "raman_active": true, "kinetic_energy": "O 61%, Sn 35%"}, {"frequency_cm-1": 295, "symmetry": "Au (∥ c)", "relative_intensity": 0, "raman_active": false, "kinetic_energy": "O 81%, P 15%"}, {"frequency_cm-1": 301, "symmetry": "Eu (⊥ c)", "relative_intensity": 0, "raman_active": false, "kinetic_energy": "O 79%, P 16%"}, {"frequency_cm-1": 301, "symmetry": "Eg", "relative_intensity": null, "raman_active": true, "kinetic_energy": "O 83%"}, {"frequency_cm-1": 317, "symmetry": "Ag", "relative_intensity": null, "raman_active": true, "kinetic_energy": "O 73%, Sn 21%"}, {"frequency_cm-1": 342, "symmetry": "Eu (⊥ c)", "relative_intensity": 11, "raman_active": false, "kinetic_energy": "O 69%, Sn 22%"}, {"frequency_cm-1": 357, "symmetry": "Eg", "relative_intensity": null, "raman_active": true, "kinetic_energy": "O 72%, Sn 17%"}, {"frequency_cm-1": 362, "symmetry": "Ag", "relative_intensity": null, "raman_active": true, "kinetic_energy": "O 79%, P 18%", "motion": "shifts PO₄ groups"}, {"frequency_cm-1": 366, "symmetry": "Au (∥ c)", "relative_intensity": 9, "raman_active": false, "kinetic_energy": "O 74%, Sn 18%"}, {"frequency_cm-1": 395, "symmetry": "Eu (⊥ c)", "relative_intensity": 2, "raman_active": false, "kinetic_energy": "O 96%", "motion": "bends PO₄ groups"}, {"frequency_cm-1": 406, "symmetry": "Eg", "relative_intensity": null, "raman_active": true, "kinetic_energy": "O 95%", "motion": "bends PO₄ groups"}, {"frequency_cm-1": 430, "symmetry": "Au (∥ c)", "relative_intensity": 0, "raman_active": false, "kinetic_energy": "O 92%", "motion": "bends PO₄ groups"}, {"frequency_cm-1": 433, "symmetry": "Ag", "relative_intensity": null, "raman_active": true, "kinetic_energy": "O 96%", "motion": "bends PO₄ groups"}, {"frequency_cm-1": 438, "symmetry": "Eu (⊥ c)", "relative_intensity": 1, "raman_active": false, "kinetic_energy": "O 95%", "motion": "bends PO₄ groups"}, {"frequency_cm-1": 449, "symmetry": "Ag", "relative_intensity": null, "raman_active": true, "kinetic_energy": "O 92%", "motion": "bends PO₄ groups"}, {"frequency_cm-1": 451, "symmetry": "Eg", "relative_intensity": null, "raman_active": true, "kinetic_energy": "O 94%", "motion": "bends PO₄ groups"}, {"frequency_cm-1": 460, "symmetry": "Au (∥ c)", "relative_intensity": 1, "raman_active": false, "kinetic_energy": "O 90%", "motion": "bends PO₄ groups"}, {"frequency_cm-1": 542, "symmetry": "Eu (⊥ c)", "relative_intensity": 3, "raman_active": false, "kinetic_energy": "O 64%, P 35%", "motion": "bends PO₄ groups"}, {"frequency_cm-1": 544, "symmetry": "Eg", "relative_intensity": null, "raman_active": true, "kinetic_energy": "O 64%, P 34%", "motion": "bends PO₄ groups"}, {"frequency_cm-1": 557, "symmetry": "Au (∥ c)", "relative_intensity": 0, "raman_active": false, "kinetic_energy": "O 57%, P 38%", "motion": "bends PO₄ groups"}, {"frequency_cm-1": 560, "symmetry": "Ag", "relative_intensity": null, "raman_active": true, "kinetic_energy": "O 66%, P 33%", "motion": "bends PO₄ groups"}, {"frequency_cm-1": 565, "symmetry": "Eu (⊥ c)", "relative_intensity": 2, "raman_active": false, "kinetic_energy": "O 61%, P 36%", "motion": "bends PO₄ groups"}, {"frequency_cm-1": 566, "symmetry": "Au (∥ c)", "relative_intensity": 0, "raman_active": false, "kinetic_energy": "O 63%, P 37%", "motion": "bends PO₄ groups"}, {"frequency_cm-1": 580, "symmetry": "Eg", "relative_intensity": null, "raman_active": true, "kinetic_energy": "O 65%, P 31%", "motion": "bends PO₄ groups"}, {"frequency_cm-1": 582, "symmetry": "Ag", "relative_intensity": null, "raman_active": true, "kinetic_energy": "O 60%, P 33%", "motion": "bends PO₄ groups"}, {"frequency_cm-1": 610, "symmetry": "Au (∥ c)", "relative_intensity": 3, "raman_active": false, "kinetic_energy": "O 64%, P 36%", "motion": "bends PO₄ groups"}, {"frequency_cm-1": 627, "symmetry": "Eg", "relative_intensity": null, "raman_active": true, "kinetic_energy": "O 66%, P 32%", "motion": "bends PO₄ groups"}, {"frequency_cm-1": 637, "symmetry": "Eu (⊥ c)", "relative_intensity": 4, "raman_active": false, "kinetic_energy": "O 67%, P 29%", "motion": "bends PO₄ groups"}, {"frequency_cm-1": 649, "symmetry": "Ag", "relative_intensity": null, "raman_active": true, "kinetic_energy": "O 66%, P 28%", "motion": "bends PO₄ groups"}, {"frequency_cm-1": 1004, "symmetry": "Eg", "relative_intensity": null, "raman_active": true, "kinetic_energy": "O 64%, P 36%", "motion": "stretches P–O antisymmetrically"}, {"frequency_cm-1": 1008, "symmetry": "Eu (⊥ c)", "relative_intensity": 14, "raman_active": false, "kinetic_energy": "O 66%, P 34%", "motion": "stretches P–O antisymmetrically"}, {"frequency_cm-1": 1030, "symmetry": "Eu (⊥ c)", "relative_intensity": 2, "raman_active": false, "kinetic_energy": "O 84%, P 16%", "motion": "stretches P–O"}, {"frequency_cm-1": 1034, "symmetry": "Ag", "relative_intensity": null, "raman_active": true, "kinetic_energy": "O 78%, P 22%", "motion": "stretches P–O"}, {"frequency_cm-1": 1034, "symmetry": "Eg", "relative_intensity": null, "raman_active": true, "kinetic_energy": "O 84%, P 16%", "motion": "stretches P–O"}, {"frequency_cm-1": 1037, "symmetry": "Au (∥ c)", "relative_intensity": 15, "raman_active": false, "kinetic_energy": "O 88%", "motion": "stretches P–O"}, {"frequency_cm-1": 1051, "symmetry": "Eu (⊥ c)", "relative_intensity": 100, "raman_active": false, "kinetic_energy": "O 64%, P 36%", "motion": "stretches P–O antisymmetrically"}, {"frequency_cm-1": 1053, "symmetry": "Eg", "relative_intensity": null, "raman_active": true, "kinetic_energy": "O 71%, P 29%", "motion": "stretches P–O antisymmetrically"}, {"frequency_cm-1": 1071, "symmetry": "Eg", "relative_intensity": null, "raman_active": true, "kinetic_energy": "O 68%, P 32%", "motion": "stretches P–O antisymmetrically"}, {"frequency_cm-1": 1073, "symmetry": "Au (∥ c)", "relative_intensity": 40, "raman_active": false, "kinetic_energy": "O 72%, P 28%", "motion": "stretches P–O antisymmetrically"}, {"frequency_cm-1": 1074, "symmetry": "Ag", "relative_intensity": null, "raman_active": true, "kinetic_energy": "O 76%, P 24%", "motion": "stretches P–O"}, {"frequency_cm-1": 1078, "symmetry": "Eu (⊥ c)", "relative_intensity": 4, "raman_active": false, "kinetic_energy": "O 73%, P 27%", "motion": "stretches P–O antisymmetrically"}, {"frequency_cm-1": 1087, "symmetry": "Ag", "relative_intensity": null, "raman_active": true, "kinetic_energy": "O 72%, P 28%", "motion": "stretches P–O antisymmetrically"}, {"frequency_cm-1": 1175, "symmetry": "Au (∥ c)", "relative_intensity": 0, "raman_active": false, "kinetic_energy": "O 66%, P 33%", "motion": "stretches P–O antisymmetrically"}, {"frequency_cm-1": 1194, "symmetry": "Au (∥ c)", "relative_intensity": 4, "raman_active": false, "kinetic_energy": "O 67%, P 33%", "motion": "stretches P–O antisymmetrically"}, {"frequency_cm-1": 1207, "symmetry": "Ag", "relative_intensity": null, "raman_active": true, "kinetic_energy": "O 64%, P 36%", "motion": "stretches P–O antisymmetrically"}]}, "structure": {"cell": {"a": 8.332, "c": 24.115}, "sites": [["Rb", "3a", 0, 0, 0], ["Rb", "3b", 0, 0, 0.5], ["Sn", "6c", 0, 0, 0.1493], ["Sn", "6c", 0, 0, 0.3443], ["P", "18f", 0.0017, 0.2894, 0.2505], ["O", "18f", 0.0299, 0.8265, 0.0955], ["O", "18f", 0.0392, 0.2174, 0.1965], ["O", "18f", 0.0743, 0.8557, 0.3964], ["O", "18f", 0.0896, 0.8593, 0.7042]], "relaxed_in": "r²SCAN", "starting_structure": "a measured one from the Crystallography Open Database"}, "ground_state": {"method": "r²SCAN", "program": "dft", "energy_above_hull_meV_per_atom": 0, "magnetic_order": "none"}, "notes_on_the_results": {"notes": ["The Born charges, as means over directions and each element's atoms, are 1.28 for Rb, 4.44 for Sn, 3.77 for P and −1.79 for O. A line's dipole needn't follow from the mean Born charges, since their principal values run from −3.23 to −1.04 for O."]}, "run_times": {"this_property": ["r²SCAN DFPT Γ-point phonons, permittivity and Born charges with their ground state (36 atoms, 25 k-points, further k-points of its own for the field's response): 83 s on 16 vCPUs (AMD EPYC)."]}}